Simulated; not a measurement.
{"formula": "LaNi2GeP", "space_group": "I4mm", "property": "optical response and colour of a metal", "method": {"name": "r²SCAN", "program": "dft", "known_error": "In our tests on 21 metals, its reflectance near 633 nm missed the measured one by 4 percentage points in the median, but by 19 to 28 in copper, TiN and AuAl₂, and in an earlier test by 38 in VN."}, "notes": ["The spectrum is that of independent particles, without local fields or spin–orbit coupling. The free electrons' damping isn't calculated, but taken as 0.1 eV. The transitions between bands are smeared by 0.1 eV, and their lifetimes, which would smooth peaks and dips, are left out.", "A reflectance is a flat surface's at normal incidence, and the colour is that of its mirror reflection in daylight. They and ε are means over polarisations. The film is free-standing and has that mean ε, and the sunlight is AM1.5G. The sphere is far smaller than the wavelength, and a value for a range is a mean over photon energy.", "r²SCAN misplaces the f levels of La, so the transitions from or to them are unreliable.", "The lowest plasmon is taken as the first energy at which ε₁ rises through zero with an ε₂ under 2, or under 5 if that zero is sharp. The strongest peak of energy loss can lie far higher. Over 8 eV ε₁ often grazes zero, so the plasmon can be many eV wide, and another zero could have counted. Its energy hasn't been tested against measurement."], "structure": {"cell": {"a": 4.075, "c": 9.839}, "sites": [["La", "2a", 0, 0, 0], ["Ni", "4b", 0, 0.5, 0.2416], ["Ge", "2a", 0, 0, 0.3652], ["P", "2a", 0, 0, 0.636]], "relaxed_in": "r²SCAN", "starting_structure": "a calculated one from the Materials Project"}, "values": {"unscreened_plasma_energy_of_free_electrons_eV": 4.45, "least_unscreened_plasma_energy_over_polarisations_eV": 3.91, "polarisation_of_plasmon_and_onset": "along c", "lowest_plasmon_eV": 15.86, "interband_onset_eV": null, "reflectance_percent": {"450 nm": 38, "550 nm": 47, "633 nm": 49, "650 nm": 50}, "permittivity_at_633_nm": {"ε1": 1.2, "ε2": 15}, "interband_ε2": {"0.5 eV": 45, "0.75 eV": 28, "1 eV": 17, "1.25 eV": 13, "1.5 eV": 16, "2 eV": 15, "3 eV": 9.4, "5 eV": 9.7}, "colour_CIELAB": {"L*": 74, "a*": -1, "b*": 10, "C*": 10}, "sunlight_absorbed_by_an_opaque_piece_percent": 48, "daylight_through_a_10_nm_film_percent": 33, "width_of_hyperbolic_range_eV": 0.0, "absorption_of_a_small_sphere_in_water_um2_per_um3": {"400 to 700 nm": 19, "700 to 1350 nm": 7.5}, "mean_interband_ε2_from_800_to_2500_nm": 22}, "ground_state": {"method": "r²SCAN", "program": "dft", "energy_above_hull_meV_per_atom": 30, "magnetic_order": "none"}, "notes_on_the_results": {"notes": ["The free electrons' plasma energy is 4.45 eV (3.9 across c and 5.4 along c). The plasmon is given for light polarised along c, where the crystal conducts best. That polarisation's ε₁ first rises through zero at 2.55 eV, but with an ε₂ of 6.6 that is too damped to count as a plasmon. The lowest zero that is sharp, or has little loss, is the plasmon at 15.86 eV.", "Up to 8 eV, the mean ε₂ of the transitions between bands has local peaks of 47 at 0.4 eV, 17 at 1.6 eV and 11 at 5.4 eV. For light polarised along c, the ε₂ of the transitions between bands is already over 1 at 0.3 eV, the lowest energy that is looked at, so no onset is given. A clear window, in which it stays under 1 just above the plasmon, is looked for only where the plasmon lies under 5 eV.", "At 633 nm, by axis, ε is 3.4 + 17i across c and −3.3 + 11i along c. Depending on the polarisation, it reflects 49% across c and 51% along c, a contrast of 3 points by the unrounded values.", "Between 0.5 and 5 eV, a small sphere of it in water absorbs with its most prominent peak at 3.76 eV, where its cross-section for each volume is 34 μm² per μm³ and ε is 1.7 + 7.5i for the polarisation that absorbs most. The sphere's plasmon needs ε₁ near −3.5 and a small ε₂.", "From 1.25 eV to 2.55 eV, ε₁ is negative for one polarisation and positive for another, and that is the widest of several such stretches. But to count as hyperbolic it has to be larger in size than ε₂ in both, and no such range is 0.05 eV wide. Within that stretch it comes nearest at 1.70 eV, where ε is 5.7 + 17i across c and −5.3 + 16i along c.", "The remaining notes are on the crystal's structure and ground state.", "The crystal lies 30 meV per atom above another structure of this formula, one from OQMD in space group P4/nmm."]}, "run_times": {"this_property": ["r²SCAN single point with independent-particle optics (5 atoms, 864 k-points, 82 bands, k·p interpolation between the k-points): 77 s on 4 vCPUs (AMD EPYC)."]}}